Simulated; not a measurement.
{"formula": "Zr3Ru4In", "space_group": "R-3m", "property": "electric field gradients and quadrupole couplings", "method": {"name": "r²SCAN", "program": "dft", "known_error": "In our tests on 74 crystals, 83 quadrupole couplings of various elements lay typically 10% from the measured ones, and within 25% four times in five, though small ones can be far off."}, "notes": ["The gradients are for atoms at rest. Vzz is the tensor's principal value of largest size. A coupling is the size of eQVzz/h, for the isotope's tabulated quadrupole moment Q (Stone, IAEA, INDC(NDS)-0833, 2021). A site's number counts its element's sites in the structure's order.", "Spin–orbit coupling is left out, which can move the gradients at and beside In. In our tests it moved some heavy elements' by next to nothing, and Bi's in Bi₂Se₃ by over half."], "caution": "Some of these results are doubtful; see the notes after them.", "values": {"sites": {"Zr1": {"Vzz_1e21_V_per_m2": 0.91, "asymmetry": 0.0, "isotope": "91Zr", "quadrupole_coupling_size_MHz": 3.87, "highest_NQR_line_MHz": 1.16}, "Zr2": {"Vzz_1e21_V_per_m2": 0.63, "asymmetry": 0.0, "isotope": "91Zr", "quadrupole_coupling_size_MHz": 2.66, "highest_NQR_line_MHz": 0.799}, "Ru1": {"Vzz_1e21_V_per_m2": 5.04, "asymmetry": 0.0, "isotope": "101Ru", "quadrupole_coupling_size_MHz": 56.1, "highest_NQR_line_MHz": 16.8}, "Ru2": {"Vzz_1e21_V_per_m2": -1.29, "asymmetry": 0.0, "isotope": "101Ru", "quadrupole_coupling_size_MHz": 14.4, "highest_NQR_line_MHz": 4.32}, "In": {"Vzz_1e21_V_per_m2": 1.2, "asymmetry": 0.0, "Vzz_axis": "along c (towards a neighbouring Ru)", "isotope": "115In", "quadrupole_coupling_size_MHz": 22.3, "highest_NQR_line_MHz": 3.72}}}, "structure": {"cell": {"a": 4.588, "c": 22.378}, "sites": [["Zr", "3a", 0, 0, 0], ["Zr", "6c", 0, 0, 0.246], ["Ru", "6c", 0, 0, 0.1213], ["Ru", "6c", 0, 0, 0.3731], ["In", "3b", 0, 0, 0.5]], "relaxed_in": "r²SCAN", "starting_structure": "a calculated one from the Alexandria database"}, "ground_state": {"method": "r²SCAN", "program": "dft", "energy_above_hull_meV_per_atom": 0, "magnetic_order": "none"}, "notes_on_the_results": {"notes": ["At In, a coarser mesh of k-points changes the gradient by 6%.", "By Löwdin's projections, In's p orbital along the axis of Vzz holds 0.78 electrons, and the two across it 0.80 each on average. These counts move charge from anions to cations, so they compare only between sites with like neighbours, and to about 0.03 electron. In our tests an imbalance of under 0.2 electron followed the gradient poorly.", "At Zr1, Zr2, Ru1 and Ru2, a coarser mesh of k-points may change the gradient by up to a quarter, or by 0.04 × 10²¹ V/m² where it is small."]}, "run_times": {"this_property": ["r²SCAN single point with electric field gradients (8 atoms, 2,916 k-points): 16 s on 16 vCPUs (AMD EPYC).", "r²SCAN single point with electric field gradients (8 atoms, 1,372 k-points): 32 s on 4 vCPUs (AMD EPYC).", "r²SCAN single point (8 atoms, 864 k-points): 22 s on 4 vCPUs (AMD EPYC).", "Together these used 7.9 vCPU-minutes."]}}